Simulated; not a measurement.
{"formula": "Na3Li2AlSi2O8", "space_group": "Cmce", "property": "effective masses", "method": {"name": "r²SCAN without spin–orbit coupling or phonons, as the bare bands' conductivity masses, averaged over each edge's carriers at 300 K", "program": "The DFT code and BoltzTraP2 26.3.1", "known_error": "We have no test on bands as narrow as its holes', whose masses depend strongly on the functional, and whose real carriers often hop as small polarons, while in our tests the electrons' masses of 12 semiconductors were 8% off HSE06's."}, "notes": ["A carrier's mass is the harmonic mean over directions.", "The distance to the next band is the least at one k-point, among the states within 0.1 eV of the edge.", "A density-of-states mass gives the effective density of states at 300 K, and can lie under the conductivity mass where a band isn't parabolic.", "The remaining notes are on the crystal's structure and ground state.", "The gap in r²SCAN is typically 20 to 30% too narrow, by our tests."], "caution": "Some of these results are doubtful; see the notes after them.", "structure": {"cell": {"a": 14.016, "b": 14.638, "c": 7.096}, "sites": [["Na", "8d", 0.1211, 0, 0], ["Na", "8e", 0.25, 0.1511, 0.25], ["Na", "8f", 0, 0.135, 0.7508], ["Li", "16g", 0.0942, 0.2418, 0.0128], ["Al", "8d", 0.337, 0, 0], ["Si", "8e", 0.25, 0.3446, 0.25], ["Si", "8f", 0, 0.0978, 0.2837], ["O", "8f", 0, 0.133, 0.0678], ["O", "8f", 0, 0.1713, 0.4488], ["O", "16g", 0.0943, 0.029, 0.3046], ["O", "16g", 0.1547, 0.2171, 0.7647], ["O", "16g", 0.2422, 0.0886, 0.561]], "relaxed_in": "r²SCAN", "starting_structure": "a calculated one from the Materials Project"}, "values": {"electron_mass_mₑ": 0.5, "electron_masses_by_direction_mₑ": {"along c": 0.49, "along a": 0.51, "along b": 0.51}, "electron_density_of_states_mass_mₑ": 0.5, "effective_density_of_conduction_states_at_300_K_per_cm3": 8.8e+18, "conduction_bottom_at": "Γ", "distance_to_the_next_conduction_band_eV": 1.37, "hole_mass_mₑ": 14, "hole_masses_by_direction_mₑ": {"along a": 8.2, "along c": 14, "along b": 39}, "hole_density_of_states_mass_mₑ": 11, "effective_density_of_valence_states_at_300_K_per_cm3": 9.7e+20, "valence_top_at": "Γ", "distance_to_the_next_valence_band_eV": 0.0}, "ground_state": {"method": "r²SCAN", "program": "dft", "energy_above_hull_meV_per_atom": 4, "magnetic_order": "none"}, "notes_on_the_results": {"notes": ["A check of the slopes at some points suggests that the interpolation makes the holes about 7% too light."]}, "run_times": {"this_property": ["r²SCAN single point with band energies, 5 runs (64 atoms, 16 k-points): from 20 s (bands at 20 k-points) to 2.7 min (bands at 320 k-points) on 16 vCPUs (AMD EPYC), summing to 6.8 min.", "BoltzTraP2, band interpolation and Boltzmann transport (64 atoms, 13 bands, 231 irreducible k-points): 4 s on 4 vCPUs (AMD EPYC).", "Together these used 1.8 vCPU-hours."]}}